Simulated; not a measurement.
{"formula": "Cs2NaCmCl6", "space_group": "Fm-3m", "property": "electric field gradients and quadrupole couplings", "method": {"name": "r²SCAN+rVV10", "program": "dft", "known_error": "In our tests on 74 crystals, none a known magnet or with a U, 83 quadrupole couplings lay typically 10% from the measured ones, but small ones can be far off, and in four salts with nearly degenerate d orbitals Fe's Mössbauer splittings were mostly 1.6 to 3 times too large."}, "notes": ["The gradients are for atoms at rest. Vzz is the tensor's principal value of largest size. A coupling is the size of eQVzz/h, for the isotope's tabulated quadrupole moment Q (Stone, IAEA, INDC(NDS)-0833, 2021).", "Spin–orbit coupling is left out, which can move the gradients at and beside Cm. In our tests it moved some heavy elements' by next to nothing, and Bi's in Bi₂Se₃ by over half.", "The gradients are those of the magnetic state, whose order, uneven filling of the orbitals or slight distortion can give a site a gradient or an asymmetry that the structure's symmetry forbids. Where it makes a site's atoms differ, the largest is given. An NQR line leaves out the hyperfine field of that order, which would split it.", "The remaining notes are on the crystal's structure and ground state.", "Nearly all the compounds of Cm from which the hull is built are copies of like elements' compounds, so a missing competing phase is likelier than usual.", "The gap of a halide in r²SCAN+rVV10 is typically 25 to 35% too narrow, by our tests.", "With spin–orbit coupling a gap in r²SCAN+rVV10 is usually too narrow, so it needn't be nearer the real one than the gap without.", "r²SCAN+rVV10 can choose the wrong magnetic order, or give one to a crystal that really has none."], "caution": "The crystal's structure or ground state is in some doubt; see the notes after the results.", "structure": {"cell": {"a": 10.753}, "sites": [["Cs", "8c", 0.25, 0.25, 0.25], ["Na", "4a", 0, 0, 0], ["Cm", "4b", 0.5, 0.5, 0.5], ["Cl", "24e", 0.2507, 0, 0]], "relaxed_in": "r²SCAN+rVV10", "starting_structure": "a guess, made by putting other elements into another crystal's structure, with its cell estimated from like compounds, by learned potentials and a fit to DFT's volumes"}, "values": {"sites": {"Cs": {"Vzz_1e21_V_per_m2": 0.0}, "Na": {"Vzz_1e21_V_per_m2": 0.0}, "Cm": {"Vzz_1e21_V_per_m2": 0.0}, "Cl": {"Vzz_1e21_V_per_m2": 2.67, "asymmetry": 0.0, "Vzz_axis": "along ⟨100⟩ (along its bonds to Cm and Na)", "isotope": "35Cl", "quadrupole_coupling_size_MHz": 5.27, "highest_NQR_line_MHz": 2.64}}}, "ground_state": {"method": "r²SCAN+rVV10", "program": "dft", "energy_above_hull_meV_per_atom": 0, "magnetic_order": "ferromagnetic", "kind_of_order_is_decided_in_this_method": false}, "notes_on_the_results": {"notes": ["Among the atoms of Cl, Vzz lies along 3 different directions.", "By Löwdin's projections, Cl's p orbital along the axis of Vzz holds 1.80 electrons, and the two across it 1.85 each on average. These counts move charge from anions to cations, so they compare only between sites with like neighbours, and to about 0.03 electron. In our tests an imbalance of under 0.2 electron followed the gradient poorly.", "The remaining notes are on the crystal's structure and ground state.", "The magnetic order is undecided, since the lowest states are too close to rank with confidence. The spins lie 7.6 Å or more apart and hardly couple, so they would be paramagnetic at all but the lowest temperatures."]}, "run_times": {"this_property": ["r²SCAN+rVV10 single point with electric field gradients (10 atoms, 128 k-points, spin-polarised): 80 s on 4 vCPUs (Intel Xeon).", "r²SCAN+rVV10 single point (10 atoms, 128 k-points, spin-polarised): 75 s on 4 vCPUs (Intel Xeon).", "Together these used 10 vCPU-minutes."]}}